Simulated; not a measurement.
{"film": "amorphous In–Ga–Zn oxide (In:Ga:Zn = 4:1:1)", "defect": "one H in an oxygen vacancy", "method": "Plane-wave PAW DFT in VASP 6.6.1, with the potentials In_d, Ga_d_GW, Zn, O and H, at 450 eV, in a periodic amorphous cell of about 72 metal atoms, made self-consistent at the one k-point (¼, ¼, ¼). Each run begins with a rough one in PBEsol, which in a charged cell gives a BRMIX warning, as it starts from neutral atoms. Every run is a single point at a structure that r²SCAN relaxed in our DFT code, in a cell that a learned potential had quenched. A defect's structure is a minimum from a search about one site. It needn't be the lowest there, nor its charge the stable one. The cell has one defect for about 100 O, and a uniform background cancels any charge. Its O are matched to the perfect film's by the least movement, which also names any vacant site, and a distance from the defect is from the nearest of that site and its H. r²SCAN and LAK are meta-GGAs, and HSE06 is a screened hybrid. A quadrupole coupling, as NMR sees it, is C_Q = eQV_zz/h, where V_zz is the largest principal value in size of the electric field gradient at the nucleus, with the atoms at rest and no spin. η is that tensor's asymmetry, from 0 to 1, and near 1 the sign of C_Q means little. Q is 2.85783 for ²H, −25.58 for ¹⁷O, 772 for ¹¹⁵In, 107 for ⁷¹Ga and 122 for ⁶⁷Zn, in mb (Pyykkö, Mol. Phys. 116, 1328, 2018), the last good to 8%. The cores are frozen, so their polarisation is left out. The atoms described are any H, any hydroxyl's O, the nearest metal to any H on metal and, where electrons are trapped, the nearby metal or pair of metals whose spheres gain most s electrons in r²SCAN. Beside an H, those must also match the metals that hold the electrons in our DFT code. If that leaves no O or no metal, the most changed one is added, which is that within 4 Å whose 1s level the defect moves most, up or down. In, Ga and Zn count as bonded to O within 2.65, 2.35 and 2.5 Å, and to H within 2.45, 2.2 and 2.25, and H to O within 1.3.", "film's_making": "The film is modelled by 7 cubic, periodic and stoichiometric cells of 174 atoms, with no surface and no hydrogen of their own. A learned potential cooled each from a melt, at 10 K/ps from 1,900 to 700 K, at no pressure. 1 more of this film's cells was dropped for beginning to crystallise. r²SCAN relaxed the cells to zero pressure, though a cube keeps a shear stress of about 1 GPa, and aged them: it put a vacancy (neutral, and +2) or a proton at each O, or a hydride beside each metal atom, relaxed, undid that and relaxed again, and kept any form that was over 0.04 eV lower with no O–O or metal–metal bond. A wider search can still find lower ones. A sputtered or ALD film isn't made so, and its structure may differ.", "known_errors": "Against PySCF's r²SCAN with all electrons in 11 small molecules, the gradients at In, Ga and Zn were on average 10 to 12% too small with the usual potentials, and 2 to 4% with semicore ones, which free the next s and p shells. With either they were about 4% too small at O, and 3% too large at H. In four cells of amorphous InGaZnO₄, semicore potentials raised In's by 10%, Ga's by 9% and Zn's by 4%. No value here is corrected for that. In five defects' cells with the usual potentials, a cutoff of 600 eV or four k-points moved an element's in r²SCAN by under 1% on average. No larger cell was tried, and no second code has repeated a film.", "lab_check": "Against seven measured couplings of Zn, Ga and O in crystalline oxides and hydroxides, r²SCAN's median miss was 20%, which misses our bar of 15%, LAK's 20% and HSE06's 18%. r²SCAN's were 20 to 26% too small at three Ga, 43% at the one Zn, and up to 17% too large at three O. With semicore potentials, which we tried afterwards, its median miss was 18%. We found none at In or H, or in a film.", "series": "Quadrupole couplings: single H atoms in oxygen vacancies in amorphous In–Ga–Zn oxide (In:Ga:Zn = 4:1:1)", "cell": {"name": "cell 3, site 84", "atoms_with_no_defect": "In48 Ga12 Zn12 O102", "side_Å": 13.18, "film's_density_g/cm³": 6.37}, "charge": "−1", "hydrogen_is": "H on metal", "metals_about_the_vacant_site_in_the_perfect_film": "In3Ga", "atoms_within_4_Å_of_the_defect_or_described_below,_by_their_numbers_in_this_cell,_xyz_in_Å": "the vacant site: -0.01 -0.38 -0.95; H 173: 0.00 0.00 0.00; In 10: -1.70 0.37 0.16; In 16: 0.21 1.47 -2.14; In 22: 2.54 0.04 0.28; O 80: -0.77 -1.29 2.07; O 93: 1.92 -1.89 -0.12; Ga 58: -0.22 -0.70 -3.53; O 103: 2.06 1.43 -1.17; O 152: -1.34 2.25 -0.94; O 105: 0.26 -2.38 -2.91; O 110: 1.67 0.77 2.14; In 46: 0.34 -2.68 0.97; O 74: -2.99 -0.55 -1.09; Zn 66: 2.00 -2.31 -2.13; O 95: -0.51 -3.89 -0.50; O 172: -3.09 1.30 1.44; Ga 57: -0.94 -3.67 -2.30; In 47: 0.36 0.02 3.66; Zn 64: 0.88 2.73 2.50; O 84: -0.85 3.29 2.00", "about_this_form": ["A wider search in r²SCAN has since found a lower form at this site and charge.", "Its H is bonded as at charge +1, and metals nearby trap the two further electrons. Except in Ga-rich films with no In, such forms nearly always lie over their site's form at +1 in HSE06, even with the Fermi level at the conduction edge.", "The film doesn't go back once this defect is undone, so its changes include a lasting rearrangement."], "nuclei": [{"nucleus": "²H of atom 173", "is": "an H on metal", "neighbours_(and_how_many_O_each_metal_has)": "In at 1.75 Å (3 O); nearest O at 2.56 and 2.70 Å", "C_Q_MHz": {"r²SCAN": 0.06, "LAK": 0.063, "HSE06": 0.061}, "η": {"r²SCAN": 0.16, "LAK": 0.17, "HSE06": 0.15}}, {"nucleus": "¹⁷O of atom 74", "is": "the most changed O within 4 Å", "neighbours_(and_how_many_O_each_metal_has)": "Zn at 1.94 Å (4 O), Zn at 1.95 Å (4 O), In at 2.02 Å (3 O)", "from_the_defect_Å": 2.99, "in_the_perfect_film": "Ga at 1.96 Å (5 O), Zn at 2.03 Å (4 O), Zn at 2.05 Å (4 O), In at 2.23 Å (6 O)", "moved_from_there_Å": 0.29, "in_the_perfect_film_in_r²SCAN": {"C_Q_MHz": -1.97, "η": 0.98}, "C_Q_MHz": {"r²SCAN": 4.09, "LAK": 3.87, "HSE06": 4.27}, "η": {"r²SCAN": 0.95, "LAK": 0.92, "HSE06": 0.99}}, {"nucleus": "¹¹⁵In of atom 10", "is": "the nearest metal to an H on metal", "neighbours": "O at 2.02, 2.11 and 2.21 Å; H at 1.75 Å; nearest metal In at 3.19 Å", "from_the_defect_Å": 1.75, "in_the_perfect_film": "O at 2.11, 2.14, 2.23, 2.25, 2.30 and 2.34 Å; nearest metal Ga at 3.10 Å", "moved_from_there_Å": 0.4, "in_the_perfect_film_in_r²SCAN": {"C_Q_MHz": -206, "η": 0.41}, "C_Q_MHz": {"r²SCAN": -389, "LAK": -382, "HSE06": -407}, "η": {"r²SCAN": 0.76, "LAK": 0.77, "HSE06": 0.77}}, {"nucleus": "⁷¹Ga of atom 58", "is": "a metal with a share of the trapped electrons", "neighbours": "O at 1.86, 1.86 and 1.92 Å; nearest metal In at 2.61 Å", "from_the_defect_Å": 2.62, "in_the_perfect_film": "O at 1.83, 1.92, 1.96, 1.98 and 2.08 Å; nearest metal Ga at 2.78 Å", "moved_from_there_Å": 1.75, "s_electrons_gained_in_r²SCAN": 0.14, "in_the_perfect_film_in_r²SCAN": {"C_Q_MHz": 13.0, "η": 0.48}, "C_Q_MHz": {"r²SCAN": -19.6, "LAK": -21.4, "HSE06": -20.2}, "η": {"r²SCAN": 0.58, "LAK": 0.54, "HSE06": 0.59}}, {"nucleus": "¹¹⁵In of atom 16", "is": "a metal with a share of the trapped electrons", "neighbours": "O at 2.09, 2.09 and 2.11 Å; nearest metal Ga at 2.61 Å", "from_the_defect_Å": 2.21, "in_the_perfect_film": "O at 2.05, 2.11, 2.14, 2.18 and 2.23 Å; nearest metal Ga at 3.06 Å", "moved_from_there_Å": 0.08, "s_electrons_gained_in_r²SCAN": 0.11, "in_the_perfect_film_in_r²SCAN": {"C_Q_MHz": 209, "η": 0.97}, "C_Q_MHz": {"r²SCAN": 171, "LAK": 177, "HSE06": 181}, "η": {"r²SCAN": 0.59, "LAK": 0.73, "HSE06": 0.65}}], "other_atoms_within_4_Å": {"columns": "the atom (and its neighbours), its distance from the defect in Å, C_Q in MHz in the perfect film in r²SCAN, the same here in r²SCAN, LAK and HSE06, and η here in r²SCAN", "rows": ["In 22 (5 O, was 6 O) 2.56 -255 -185 -183 -195 0.91", "O 80 (In3, was In4) 2.56 -2.95 3.51 3.31 3.68 0.77", "O 93 (In3Zn) 2.59 2.96 3.31 3.08 3.47 0.29", "O 103 (In3) 2.76 2.73 3.85 3.53 4.10 0.66", "O 152 (In4) 2.78 2.91 2.57 2.39 2.75 0.74", "O 105 (Ga2Zn) 2.82 3.48 3.93 3.65 4.16 0.57", "O 110 (In3Zn) 2.82 -2.01 -2.58 -2.36 -2.76 0.82", "In 46 (4 O) 2.87 64 141 138 150 0.30", "Zn 66 (4 O) 3.03 22.9 20.3 20.7 20.6 0.30", "O 95 (InGa2) 3.57 4.68 5.36 4.90 5.64 0.39", "O 172 (In2GaZn) 3.65 2.00 1.80 1.72 1.89 0.82", "Ga 57 (4 O, was 5 O) 3.68 -6.3 -14.3 -14.5 -14.9 0.48", "In 47 (5 O) 3.68 -272 285 282 302 0.78", "Zn 64 (4 O) 3.80 -22.3 29.0 29.6 29.6 0.41", "O 84 (InGaZn) 3.94 4.77 4.84 4.40 5.07 0.66"]}, "run_times": ["r²SCAN ground state, with core levels and field gradients, in VASP, 2 runs (174 atoms): 561 to 775 s each on 16 vCPUs (AMD EPYC).", "LAK ground state, with core levels and field gradients, in VASP (174 atoms): 814 s on 16 vCPUs (AMD EPYC).", "HSE06 ground state, with core levels and field gradients, in VASP (174 atoms): 3,883 s on 16 vCPUs (AMD EPYC)."]}